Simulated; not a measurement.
{"formula": "SrIn2GeSi", "space_group": "P3m1", "property": "optical response and colour of a metal", "method": {"name": "r²SCAN", "program": "dft", "known_error": "In our tests on 21 metals, its reflectance near 633 nm missed the measured one by 4 percentage points in the median, but by 19 to 28 in copper, TiN and AuAl₂, and in an earlier test by 38 in VN."}, "notes": ["The spectrum is that of independent particles, without local fields or spin–orbit coupling. The free electrons' damping isn't calculated, but taken as 0.1 eV. The transitions between bands are smeared by 0.1 eV, and their lifetimes, which would smooth peaks and dips, are left out.", "A reflectance is a flat surface's at normal incidence, and the colour is that of its mirror reflection in daylight. They and ε are means over polarisations. The film is free-standing and has that mean ε, and the sunlight is AM1.5G. The sphere is far smaller than the wavelength, and a value for a range is a mean over photon energy.", "The lowest plasmon is taken as the first energy at which ε₁ rises through zero with an ε₂ under 2, or under 5 if that zero is sharp. The strongest peak of energy loss can lie far higher. Over 8 eV ε₁ often grazes zero, so the plasmon can be many eV wide, and another zero could have counted. Its energy hasn't been tested against measurement."], "structure": {"cell": {"a": 4.473, "c": 7.616}, "sites": [["Sr", "1a", 0, 0, 0], ["In", "1b", "1/3", "2/3", 0.3595], ["In", "1c", "2/3", "1/3", 0.636], ["Ge", "1b", "1/3", "2/3", 0.7468], ["Si", "1c", "2/3", "1/3", 0.2606]], "relaxed_in": "r²SCAN", "starting_structure": "a calculated one from the Open Quantum Materials Database"}, "values": {"unscreened_plasma_energy_of_free_electrons_eV": 1.66, "least_unscreened_plasma_energy_over_polarisations_eV": 1.21, "polarisation_of_plasmon_and_onset": "across c", "lowest_plasmon_eV": 12.55, "interband_onset_eV": null, "reflectance_percent": {"450 nm": 59, "550 nm": 50, "633 nm": 49, "650 nm": 50}, "permittivity_at_633_nm": {"ε1": 17, "ε2": 20}, "interband_ε2": {"0.5 eV": 4.5, "0.75 eV": 2.5, "1 eV": 1.7, "1.25 eV": 4.3, "1.5 eV": 12, "2 eV": 19, "3 eV": 23, "5 eV": 8.7}, "colour_CIELAB": {"L*": 77, "a*": 2, "b*": -7, "C*": 7}, "sunlight_absorbed_by_an_opaque_piece_percent": 52, "daylight_through_a_10_nm_film_percent": 18, "width_of_hyperbolic_range_eV": 0.0, "absorption_of_a_small_sphere_in_water_um2_per_um3": {"400 to 700 nm": 7.8, "700 to 1350 nm": 1.4}, "mean_interband_ε2_from_800_to_2500_nm": 4.5}, "ground_state": {"method": "r²SCAN", "program": "dft", "energy_above_hull_meV_per_atom": 62, "magnetic_order": "none"}, "notes_on_the_results": {"notes": ["The free electrons' plasma energy is 1.66 eV (1.8 across c and 1.2 along c). The plasmon is given for light polarised across c, where the crystal conducts best. That polarisation's ε₁ first rises through zero at 0.49 eV, but with an ε₂ of 8.7 that is too damped to count as a plasmon. The lowest zero that is sharp, or has little loss, is the plasmon at 12.55 eV.", "Up to 8 eV, the mean ε₂ of the transitions between bands has a local peak of 32 at 2.7 eV. For light polarised across c, the ε₂ of the transitions between bands is already over 1 at 0.3 eV, the lowest energy that is looked at, so no onset is given. A clear window, in which it stays under 1 just above the plasmon, is looked for only where the plasmon lies under 5 eV.", "At 633 nm, depending on the polarisation, it reflects 47% across c and 53% along c, a contrast of 6 points.", "The absorption of a small sphere of it in water has no strong, clear peak between 0.5 and 5 eV, but rises to 60 μm² per μm³ by 5 eV. The sphere's plasmon needs ε₁ near −3.5 and a small ε₂.", "From 3.06 eV to 3.41 eV, ε₁ is negative for one polarisation and positive for another, and that is the widest of several such stretches. But to count as hyperbolic it has to be larger in size than ε₂ in both, and no such range is 0.05 eV wide. Within that stretch it comes nearest at 3.20 eV, where ε is −4.1 + 22i across c and 2.8 + 16i along c."]}, "run_times": {"this_property": ["r²SCAN single point with independent-particle optics (5 atoms, 576 k-points, 70 bands, k·p interpolation between the k-points): 58 s on 4 vCPUs (AMD EPYC)."]}}